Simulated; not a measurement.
{"formula": "Ga3Al2P3S3", "space_group": "Pmm2", "property": "surface energy and band edges", "of": {"face": "(1 0 0)", "terminations": ["Ga2PS2, with GaAl2P2S at 1.89 Å beneath it as cut", "GaAl2P2S, with Ga2PS2 at 1.89 Å beneath it as cut"]}, "method": {"name": "r²SCAN on a slab", "program": "dft"}, "notes": ["The cut breaks 4.9 Ga–P (2.34 Å) and 3.2 Al–S (2.32 Å) bonds per nm², for the two new faces together.", "The slab's two sides differ, so its energy and stress are their means, and any pair of numbers is in the order of the terminations.", "The slab is bare and stoichiometric. A learned potential (PET-OMat) chose its cut.", "The remaining notes are on the crystal's structure and ground state.", "The gap in r²SCAN is typically 20 to 30% too narrow, by our tests."], "caution": "Some of these results are doubtful; see the notes after them.", "values": {"mean_surface_energy_J_per_m2": null, "ionisation_energy_eV": null, "electron_affinity_eV": null}, "structure": {"cell": {"a": 3.784, "b": 11.364, "c": 5.423}, "sites": [["Ga", "1a", 0, 0, 0], ["Ga", "2h", 0.5, 0.1678, 0.492], ["Al", "2g", 0, 0.344, 0.9824], ["P", "1c", 0.5, 0, 0.7445], ["P", "2g", 0, 0.1737, 0.2393], ["S", "1b", 0, 0.5, 0.2175], ["S", "2h", 0.5, 0.3362, 0.7348]], "relaxed_in": "r²SCAN", "starting_structure": "a calculated one, made by putting other elements into a structure from the Materials Project or the Crystallography Open Database and relaxing it with the learned potential PET-OMat", "slab": {"atoms": 55, "thickness_A": 18.9, "surface_cell": {"a": 5.42, "b": 11.36, "gamma": 90.0}}}, "ground_state": {"method": "r²SCAN", "program": "dft", "energy_above_hull_meV_per_atom": 37, "magnetic_order": "none"}, "notes_on_the_results": {"notes": ["As cut, the slab has an electric field inside, from a polar cut or from charge that passes between its sides, and it wasn't relaxed. Another termination of this face needn't have one. Such a field tilts a slab's levels, and makes its energy depend on its thickness. So its figures are unreliable, and none is given as a value."], "on_the_method": {"known_error": "None applies, since it gives no value."}}, "run_times": {"this_property": ["The learned potential PET-OMat, first guess at the structure, which DFT may not use (11 atoms): 11 s on 4 vCPUs (Intel Xeon).", "The learned potential PET-OMat, screening and relaxations of candidate slabs, 5 runs (at most 128 atoms): from 35 s (1 face) to 6.0 min (13 faces) on 16 vCPUs, summing to 11 min.", "r²SCAN single point, 9 runs: from 6 s (11 atoms, 12 k-points, cell with vacuum) to 20 s (22 atoms, 24 k-points, cell with vacuum) on 4 vCPUs (AMD EPYC), summing to 1.8 min.", "r²SCAN single point, 19 runs: from 17 s (66 atoms, 6 k-points, cell with vacuum) to 5.6 min (99 atoms, 30 k-points, cell with vacuum) on 16 vCPUs, summing to 30 min.", "r²SCAN relaxation in a fixed cell (11 atoms, 15 k-points, cell with vacuum, 5 steps): 10 s on 4 vCPUs (AMD EPYC).", "r²SCAN relaxation in a fixed cell (22 atoms, 15 k-points, cell with vacuum, 5 steps): 12 s on 16 vCPUs (Intel Xeon).", "r²SCAN single point with band energies (22 atoms, 24 k-points, bands at 33 k-points, cell with vacuum): 15 s on 16 vCPUs (AMD EPYC).", "r²SCAN single point with band energies, 2 runs (11 atoms, bands at 1 k-point): 7 s (36 k-points) and 7 s (32 k-points) on 4 vCPUs (AMD EPYC).", "HSE06 single point with band energies (11 atoms, 36 k-points, bands at 4 k-points): 9 s on 16 vCPUs (AMD EPYC).", "HSE06 single point (11 atoms, 12 k-points, cell with vacuum): 12 s on 16 vCPUs (AMD EPYC).", "Together these used 11 vCPU-hours.", "These runs were for 9 cuts of its faces together."]}}